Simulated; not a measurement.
{"formula": "Lu2MnTiO6", "space_group": "P2_1/c", "property": "refractive index and optical absorption", "method": {"name": "r²SCAN+U by independent particles, moved to HSE06's gap, without excitons, local fields, phonons or spin–orbit coupling", "program": "dft", "known_error": "We have no test on magnets, and in our tests on 54 other crystals with direct gaps over 1.2 eV, it missed the refractive index measured below the gap by 3% on average."}, "notes": ["In a magnet one shift for all transitions is crude, and those within an ion's own shell, which colour many such crystals, are missing.", "r²SCAN puts lutetium's filled 4f level too high, so it may form the valence top here or mix into it, where a real crystal's doesn't.", "The onsets share the error of HSE06's gap. In our tests on 44 magnetic insulators of 3d metals, HSE06 missed the measured gap, mostly an edge of absorption, by 0.7 eV on average, and was usually too wide.", "The remaining notes are on the crystal's structure and ground state.", "In our tests on oxides of divalent Mn or Ni, the gap in r²SCAN with a U was mostly too narrow, by up to 1.8 eV.", "r²SCAN+U can choose the wrong magnetic order, or give one to a crystal that really has none."], "values": {"refractive_index_at_long_wavelengths": 2.17, "electronic_permittivity": 4.73, "refractive_index_at_589_nm": 2.26, "refractive_index_at_589_nm_by_polarisation": {"nearly perpendicular to the ab plane": 2.2, "at 10° from a": 2.26, "along b": 2.3}, "birefringence_at_long_wavelengths": 0.071, "birefringence_at_589_nm": 0.092, "abbe_number": 17, "onset_of_direct_absorption_at_1_per_μm_eV": 3.17, "onset_above_band_gap_eV": 0.03, "onset_of_direct_absorption_at_10_per_μm_eV": 3.45, "direct_absorption_at_589_nm_per_μm": 0, "efficiency_of_an_ideal_solar_cell_0.5_μm_thick_by_direct_absorption_percent": 3.0}, "structure": {"cell": {"a": 5.25, "b": 5.606, "c": 9.301, "beta": 123.56}, "sites": [["Lu", "4e", 0.2209, 0.0689, 0.745], ["Mn", "2a", 0, 0, 0], ["Ti", "2d", 0.5, 0, 0.5], ["O", "4e", 0.1386, 0.1815, 0.4391], ["O", "4e", 0.2468, 0.7064, 0.4225], ["O", "4e", 0.4002, 0.061, 0.2647]], "relaxed_in": "r²SCAN+U (U = 1.7 eV on Mn and 1.4 eV on Ti)", "starting_structure": "a calculated one from the Open Quantum Materials Database"}, "ground_state": {"method": "r²SCAN+U", "program": "dft", "energy_above_hull_meV_per_atom": 16, "magnetic_order": "antiferromagnetic"}, "notes_on_the_results": {"notes": ["Every transition is moved up by 0.99 eV, which makes the least direct gap 3.16 eV, as in HSE06. The band gap in HSE06 is 3.14 eV, and without phonons nothing is absorbed between the two.", "The transition across r²SCAN+U's least direct gap is weak: its Kane energy 2|p|²/m is 0.19 eV, as a mean over polarisations. That is summed over the 2 transitions within about 0.03 eV of the lowest. The first transition at that point whose mean Kane energy is 1 eV or more lies 2.59 eV higher.", "Some polarisation reaches 1 per μm at 3.16 eV, and at 3.36 eV all of them do, a spread of 0.21 eV. The first polarisation lies along b and the last nearly perpendicular to the ab plane, 90° apart.", "Up to 10 eV, the mean ε₂, smoothed by 0.1 eV, has peaks of 3.3 at 3.6 eV and 5.1 at 5.9 eV.", "Sunlight (AM1.5G) offers 1.2 mA/cm² above the band gap of 3.14 eV, of which a film 500 nm thick on a mirror, with no reflection at its front, absorbs 1.1. With only the radiative loss of a perfect absorber with that gap, a film's efficiency would be 3.0%."]}, "run_times": {"this_property": ["HSE06 single point with band energies (40 atoms, 16 k-points, bands at 5 k-points, spin-polarised): 2.9 min on 32 vCPUs (Intel Xeon).", "r²SCAN+U single point with independent-particle optics (40 atoms, 96 k-points, 48-point k-mesh for the optics, 411 bands, k·p interpolation between the k-points, spin-polarised): 10 min on 16 vCPUs (Intel Xeon).", "r²SCAN+U single point with independent-particle optics (40 atoms, 96 k-points, 1 k-point for the optics, 134 empty bands, spin-polarised): 6.3 min on 16 vCPUs (Intel Xeon).", "Together these used 5.9 vCPU-hours."]}}